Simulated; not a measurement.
{"formula": "La3IrPd2", "space_group": "Cmmm", "property": "plasma frequency and Fermi velocity", "method": {"name": "r²SCAN", "program": "The DFT code and BoltzTraP2 26.3.1", "known_error": "In our tests on 28 metals, its plasma frequencies missed the measured ones by 13% in the median and were mostly too high, most of all in the magnets Fe and FeSn, at 1.7 and 2.6 times the measured."}, "notes": ["BoltzTraP2 interpolated the bands from 2169 irreducible k-points. The sums over the Fermi surface are at 300 K, without spin–orbit coupling. The plasma frequency is Drude's, unscreened. All electrons are taken to have one mean free path λ, which isn't calculated. Correlations that make electrons heavier are left out."], "values": {"plasma_frequency_eV": 3.86, "rms_fermi_velocity_1e5_m_per_s": 5.01, "resistivity_times_mean_free_path_1e-16_ohm_m2": 17.5, "lowest_plasma_frequency_eV": 3.57, "highest_plasma_frequency_eV": 4.15, "resistivity_times_mean_free_path_along_best_axis_1e-16_ohm_m2": 16.2, "resistivity_times_mean_free_path_along_worst_axis_1e-16_ohm_m2": 19.5}, "structure": {"cell": {"a": 5.091, "b": 15.552, "c": 7.302}, "sites": [["La", "4k", 0, 0, 0.2466], ["La", "8n", 0, 0.3291, 0.2373], ["Ir", "4i", 0, 0.1535, 0], ["Pd", "2b", 0.5, 0, 0], ["Pd", "2c", 0.5, 0, 0.5], ["Pd", "4j", 0, 0.1696, 0.5]], "relaxed_in": "r²SCAN", "starting_structure": "a calculated one from the Alexandria database"}, "ground_state": {"method": "r²SCAN", "program": "dft", "energy_above_hull_meV_per_atom": 81, "magnetic_order": "none"}, "notes_on_the_results": {"notes": ["The plasma frequency is 4.15 eV along c, 3.84 along a and 3.57 along b, with a root mean square of 3.86. On their own k-mesh, these sums have 0.55 states per eV and atom at the Fermi level.", "The resistivity times λ is 16.2 × 10⁻¹⁶ Ω m² along c, 17.1 along a and 19.5 along b, with a harmonic mean of 17.5."]}, "run_times": {"this_property": ["r²SCAN single point with band energies, 11 runs (12 atoms, 160 k-points): from 20 s (bands at 60 k-points) to 1.8 min (bands at 847 k-points) on 16 vCPUs (Intel Xeon), summing to 9.4 min.", "BoltzTraP2, band interpolation and Boltzmann transport, 5 runs (12 atoms, 7 bands): from 3 s (60 irreducible k-points) to 32 s (2,169 irreducible k-points) on 4 vCPUs (AMD EPYC), summing to 47 s.", "Together these used 2.6 vCPU-hours."]}}